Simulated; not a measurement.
{"formula": "CaPd4Cu2", "space_group": "I4/mmm", "property": "optical response and colour of a metal", "method": {"name": "r²SCAN", "program": "dft", "known_error": "In our tests on 21 metals, its reflectance near 633 nm missed the measured one by 4 percentage points in the median, but by 19 to 28 in copper, TiN and AuAl₂, and in an earlier test by 38 in VN."}, "notes": ["The spectrum is that of independent particles, without local fields or spin–orbit coupling. The free electrons' damping isn't calculated, but taken as 0.1 eV. The transitions between bands are smeared by 0.1 eV, and their lifetimes, which would smooth peaks and dips, are left out.", "A reflectance is a flat surface's at normal incidence, and the colour is that of its mirror reflection in daylight. They and ε are means over polarisations. The film is free-standing and has that mean ε, and the sunlight is AM1.5G. The sphere is far smaller than the wavelength, and a value for a range is a mean over photon energy. The dip is the lowest clear local minimum from 390 to 750 nm, and its place is only rough.", "r²SCAN puts the filled d bands of Cu too high, so any transitions from them begin too low, in a true metal by some tenths of an eV.", "The lowest plasmon is taken as the first energy at which ε₁ rises through zero with an ε₂ under 2, or under 5 if that zero is sharp. The strongest peak of energy loss can lie far higher."], "structure": {"cell": {"a": 6.593, "c": 5.094}, "sites": [["Ca", "2a", 0, 0, 0], ["Pd", "8h", 0.2977, 0.2977, 0], ["Cu", "4d", 0, 0.5, 0.25]], "relaxed_in": "r²SCAN", "starting_structure": "a calculated one from the Alexandria database"}, "values": {"unscreened_plasma_energy_of_free_electrons_eV": 4.07, "least_unscreened_plasma_energy_over_polarisations_eV": 3.65, "polarisation_of_plasmon_and_onset": "along c", "lowest_plasmon_eV": 7.64, "interband_onset_eV": null, "reflectance_percent": {"450 nm": 46, "550 nm": 51, "633 nm": 53, "650 nm": 54}, "permittivity_at_633_nm": {"ε1": -2.3, "ε2": 15}, "dip_in_reflectance": {"wavelength_nm": 400, "reflectance_percent": 44}, "interband_ε2": {"0.5 eV": 51, "0.75 eV": 48, "1 eV": 36, "1.25 eV": 23, "1.5 eV": 18, "2 eV": 15, "3 eV": 11, "5 eV": 5.7}, "plasmonic_quality_−ε1/ε2_at_633_nm": 0.15, "colour_CIELAB": {"L*": 77, "a*": 0, "b*": 5, "C*": 5}, "sunlight_absorbed_by_an_opaque_piece_percent": 42, "daylight_through_a_10_nm_film_percent": 30, "width_of_hyperbolic_range_eV": 0.0, "absorption_of_a_small_sphere_in_water_um2_per_um3": {"400 to 700 nm": 19, "700 to 1350 nm": 6.7}, "mean_interband_ε2_from_800_to_2500_nm": 34}, "ground_state": {"method": "r²SCAN", "program": "dft", "energy_above_hull_meV_per_atom": 77, "magnetic_order": "none"}, "notes_on_the_results": {"notes": ["The free electrons' plasma energy is 4.07 eV (3.6 across c and 4.8 along c). The plasmon is given for light polarised along c, where the crystal conducts best. That polarisation's ε₁ first rises through zero at 1.59 eV, but with an ε₂ of 14 that is too damped to count as a plasmon. The lowest zero that is sharp, or has little loss, is the plasmon at 7.64 eV. By axis, the lowest plasmons are: 7.74 eV (a zero at 0.52 eV is too damped) across c and 7.64 eV (a zero at 1.59 eV is too damped) along c.", "For light polarised along c, the ε₂ of the transitions between bands is already over 1 at 0.3 eV, the lowest energy that is looked at, so no onset is given. A clear window, in which it stays under 1 just above the plasmon, is looked for only where the plasmon lies under 5 eV.", "At 633 nm, by axis, ε is −5.0 + 16i across c and 3.3 + 15i along c. Depending on the polarisation, it reflects 57% across c and 46% along c, a contrast of 11 points.", "The absorption of a small sphere of it in water has no strong, clear peak between 0.5 and 5 eV, but rises to 92 μm² per μm³ by 5 eV. The sphere's plasmon needs ε₁ near −3.5 and a small ε₂.", "From 1.59 eV to 2.43 eV, ε₁ is negative for one polarisation and positive for another, and that is the widest of several such stretches. But to count as hyperbolic it has to be larger in size than ε₂ in both, and no such range is 0.05 eV wide. Within that stretch it comes nearest at 2.00 eV, where ε is −4.7 + 15i across c and 3.5 + 15i along c."]}, "run_times": {"this_property": ["r²SCAN single point with independent-particle optics (7 atoms, 9×9×9 k-mesh, 120 bands, k·p interpolation between the k-points): 73 s on 4 vCPUs (AMD EPYC)."]}}